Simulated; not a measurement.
{"formula": "V3OF5", "space_group": "C2/m", "property": "infrared spectrum", "method": {"name": "PBEsol+U (U = 2.4 eV on V), from the harmonic vibrations at Γ and the Born charges", "program": "dft", "known_error": "In our tests of r²SCAN on 200 measured infrared and Raman lines of 41 crystals, half of the frequencies were within 1.6% and nine in ten within 7%, soft ones worst, but no intensity was compared with a measurement; none of those tests was on a magnet or was in PBEsol+U."}, "notes": ["By symmetry, the optical modes are 14Ag + 10Bg, seen in Raman spectra alone; and 10Au + 17Bu, seen in infrared spectra alone.", "Only a few kinds of bond are examined in naming a mode's motion, so it may also stretch others.", "The magnetic order has less symmetry than the atoms, and the modes are averaged over its domains, so any splitting that it causes is left out.", "The lines are at their harmonic, transverse frequencies. Stability away from Γ wasn't calculated. Intensities are areas, averaged over directions and for a mole of the formula as it's written. A relative one has the largest as 100, and is null where symmetry forbids the line. Brackets give the direction of the field that is absorbed. Only the main shares of the kinetic energy are given.", "The remaining notes are on the crystal's structure and ground state.", "In our tests on five chlorides and bromides, the gap in r²SCAN with a U was up to 1.5 eV too narrow. We have tested no fluoride, whose gap may be several eV too narrow.", "r²SCAN+U can choose the wrong magnetic order, or give one to a crystal that really has none."], "caution": "Some of these results are doubtful; see the notes after them.", "values": {"infrared_active_lines": 27, "strongest_line_cm-1": 451, "its_intensity_km_per_mol": 672, "total_intensity_km_per_mol": 3624, "highest_polar_longitudinal_frequency_cm-1": 564, "lines": [{"frequency_cm-1": 65, "symmetry": "Bg", "relative_intensity": null, "raman_active": true, "kinetic_energy": "F 96%"}, {"frequency_cm-1": 121, "symmetry": "Bg", "relative_intensity": null, "raman_active": true, "kinetic_energy": "V 50%, F 49%"}, {"frequency_cm-1": 134, "symmetry": "Au (∥ b)", "relative_intensity": 0, "raman_active": false, "kinetic_energy": "V 64%, F 32%"}, {"frequency_cm-1": 135, "symmetry": "Bu (⊥ b)", "relative_intensity": 21, "raman_active": false, "kinetic_energy": "F 54%, V 46%"}, {"frequency_cm-1": 139, "symmetry": "Ag", "relative_intensity": null, "raman_active": true, "kinetic_energy": "F 68%, V 24%"}, {"frequency_cm-1": 142, "symmetry": "Au (∥ b)", "relative_intensity": 0, "raman_active": false, "kinetic_energy": "F 94%"}, {"frequency_cm-1": 152, "symmetry": "Bu (⊥ b)", "relative_intensity": 31, "raman_active": false, "kinetic_energy": "F 54%, V 45%"}, {"frequency_cm-1": 161, "symmetry": "Bg", "relative_intensity": null, "raman_active": true, "kinetic_energy": "F 64%, V 27%"}, {"frequency_cm-1": 175, "symmetry": "Ag", "relative_intensity": null, "raman_active": true, "kinetic_energy": "V 69%, F 29%"}, {"frequency_cm-1": 179, "symmetry": "Au (∥ b)", "relative_intensity": 0, "raman_active": false, "kinetic_energy": "F 96%"}, {"frequency_cm-1": 180, "symmetry": "Bu (⊥ b)", "relative_intensity": 4, "raman_active": false, "kinetic_energy": "V 72%, F 24%"}, {"frequency_cm-1": 181, "symmetry": "Bg", "relative_intensity": null, "raman_active": true, "kinetic_energy": "F 96%"}, {"frequency_cm-1": 191, "symmetry": "Bg", "relative_intensity": null, "raman_active": true, "kinetic_energy": "F 90%"}, {"frequency_cm-1": 199, "symmetry": "Au (∥ b)", "relative_intensity": 2, "raman_active": false, "kinetic_energy": "F 74%, V 23%"}, {"frequency_cm-1": 214, "symmetry": "Bu (⊥ b)", "relative_intensity": 12, "raman_active": false, "kinetic_energy": "F 69%, V 28%"}, {"frequency_cm-1": 222, "symmetry": "Bu (⊥ b)", "relative_intensity": 37, "raman_active": false, "kinetic_energy": "V 49%, F 41%"}, {"frequency_cm-1": 225, "symmetry": "Ag", "relative_intensity": null, "raman_active": true, "kinetic_energy": "V 56%, F 44%"}, {"frequency_cm-1": 236, "symmetry": "Bu (⊥ b)", "relative_intensity": 8, "raman_active": false, "kinetic_energy": "V 57%, F 39%"}, {"frequency_cm-1": 251, "symmetry": "Bg", "relative_intensity": null, "raman_active": true, "kinetic_energy": "F 48%, V 37%"}, {"frequency_cm-1": 252, "symmetry": "Au (∥ b)", "relative_intensity": 2, "raman_active": false, "kinetic_energy": "V 57%, F 34%"}, {"frequency_cm-1": 253, "symmetry": "Ag", "relative_intensity": null, "raman_active": true, "kinetic_energy": "V 69%, F 30%"}, {"frequency_cm-1": 279, "symmetry": "Ag", "relative_intensity": null, "raman_active": true, "kinetic_energy": "V 50%, F 37%"}, {"frequency_cm-1": 284, "symmetry": "Bu (⊥ b)", "relative_intensity": 22, "raman_active": false, "kinetic_energy": "V 57%, F 40%"}, {"frequency_cm-1": 310, "symmetry": "Au (∥ b)", "relative_intensity": 3, "raman_active": false, "kinetic_energy": "V 94%"}, {"frequency_cm-1": 325, "symmetry": "Ag", "relative_intensity": null, "raman_active": true, "kinetic_energy": "F 87%", "motion": "stretches V–F"}, {"frequency_cm-1": 326, "symmetry": "Bg", "relative_intensity": null, "raman_active": true, "kinetic_energy": "F 77%", "motion": "stretches V–F"}, {"frequency_cm-1": 331, "symmetry": "Bg", "relative_intensity": null, "raman_active": true, "kinetic_energy": "O 45%, F 31%, V 23%"}, {"frequency_cm-1": 333, "symmetry": "Bu (⊥ b)", "relative_intensity": 2, "raman_active": false, "kinetic_energy": "V 76%, F 20%"}, {"frequency_cm-1": 349, "symmetry": "Au (∥ b)", "relative_intensity": 1, "raman_active": false, "kinetic_energy": "F 73%, V 27%", "motion": "stretches V–F"}, {"frequency_cm-1": 350, "symmetry": "Ag", "relative_intensity": null, "raman_active": true, "kinetic_energy": "F 67%, O 24%", "motion": "stretches V–F"}, {"frequency_cm-1": 352, "symmetry": "Bu (⊥ b)", "relative_intensity": 83, "raman_active": false, "kinetic_energy": "V 37%, F 32%, O 31%"}, {"frequency_cm-1": 371, "symmetry": "Bg", "relative_intensity": null, "raman_active": true, "kinetic_energy": "F 71%, V 18%", "motion": "stretches V–F"}, {"frequency_cm-1": 381, "symmetry": "Ag", "relative_intensity": null, "raman_active": true, "kinetic_energy": "F 58%, V 25%, O 17%", "motion": "stretches V–F"}, {"frequency_cm-1": 385, "symmetry": "Bu (⊥ b)", "relative_intensity": 4, "raman_active": false, "kinetic_energy": "F 77%, V 22%", "motion": "stretches V–F"}, {"frequency_cm-1": 392, "symmetry": "Bu (⊥ b)", "relative_intensity": 9, "raman_active": false, "kinetic_energy": "F 70%, V 30%", "motion": "stretches V–F"}, {"frequency_cm-1": 401, "symmetry": "Ag", "relative_intensity": null, "raman_active": true, "kinetic_energy": "F 56%, V 42%", "motion": "stretches V–F"}, {"frequency_cm-1": 402, "symmetry": "Au (∥ b)", "relative_intensity": 7, "raman_active": false, "kinetic_energy": "O 72%, V 21%"}, {"frequency_cm-1": 411, "symmetry": "Bu (⊥ b)", "relative_intensity": 26, "raman_active": false, "kinetic_energy": "F 53%, V 47%", "motion": "stretches V–F"}, {"frequency_cm-1": 419, "symmetry": "Bu (⊥ b)", "relative_intensity": 23, "raman_active": false, "kinetic_energy": "F 63%, V 37%", "motion": "stretches V–F"}, {"frequency_cm-1": 425, "symmetry": "Bg", "relative_intensity": null, "raman_active": true, "kinetic_energy": "F 78%, V 22%", "motion": "stretches V–F"}, {"frequency_cm-1": 427, "symmetry": "Au (∥ b)", "relative_intensity": 6, "raman_active": false, "kinetic_energy": "F 77%, V 20%", "motion": "stretches V–F"}, {"frequency_cm-1": 428, "symmetry": "Ag", "relative_intensity": null, "raman_active": true, "kinetic_energy": "F 69%, O 24%", "motion": "stretches V–F"}, {"frequency_cm-1": 436, "symmetry": "Bu (⊥ b)", "relative_intensity": 69, "raman_active": false, "kinetic_energy": "F 44%, O 36%, V 19%", "motion": "stretches V–F and V–O"}, {"frequency_cm-1": 451, "symmetry": "Au (∥ b)", "relative_intensity": 100, "raman_active": false, "kinetic_energy": "F 73%, V 27%", "motion": "stretches V–F"}, {"frequency_cm-1": 454, "symmetry": "Ag", "relative_intensity": null, "raman_active": true, "kinetic_energy": "F 58%, O 29%", "motion": "stretches V–F"}, {"frequency_cm-1": 466, "symmetry": "Bu (⊥ b)", "relative_intensity": 1, "raman_active": false, "kinetic_energy": "F 57%, V 23%, O 20%", "motion": "stretches V–F"}, {"frequency_cm-1": 474, "symmetry": "Ag", "relative_intensity": null, "raman_active": true, "kinetic_energy": "F 52%, O 31%, V 17%", "motion": "stretches V–F"}, {"frequency_cm-1": 502, "symmetry": "Bu (⊥ b)", "relative_intensity": 62, "raman_active": false, "kinetic_energy": "F 78%, V 17%", "motion": "stretches V–F"}, {"frequency_cm-1": 503, "symmetry": "Ag", "relative_intensity": null, "raman_active": true, "kinetic_energy": "F 95%", "motion": "stretches V–F"}, {"frequency_cm-1": 513, "symmetry": "Ag", "relative_intensity": null, "raman_active": true, "kinetic_energy": "F 49%, O 38%", "motion": "stretches V–F"}, {"frequency_cm-1": 520, "symmetry": "Bu (⊥ b)", "relative_intensity": 6, "raman_active": false, "kinetic_energy": "O 65%, V 21%", "motion": "stretches V–O"}]}, "structure": {"cell": {"a": 9.179, "b": 6.804, "c": 7.313, "beta": 110.74}, "sites": [["V", "2a", 0, 0, 0], ["V", "2c", 0, 0, 0.5], ["V", "4i", 0.3153, 0, 0.3382], ["V", "4i", 0.3353, 0, 0.8309], ["O", "4i", 0.0964, 0, 0.2937], ["F", "4g", 0, 0.3013, 0], ["F", "4i", 0.2324, 0, 0.0368], ["F", "4i", 0.4457, 0, 0.6336], ["F", "8j", 0.1681, 0.1999, 0.663]], "relaxed_in": "r²SCAN+U (U = 1 eV on V)", "starting_structure": "a calculated one from the Alexandria database"}, "ground_state": {"method": "r²SCAN+U", "program": "dft", "energy_above_hull_meV_per_atom": 31, "magnetic_order": "antiferromagnetic"}, "notes_on_the_results": {"notes": ["In r²SCAN+U the gap is under 0.3 eV, so the crystal was relaxed again in PBEsol+U, with a U of 2.4 eV on V. These results are for that crystal, and the structure that is given is the one from which it began. The new cell is 0.5% smaller, and its gap on the k-mesh is 0.31 eV.", "The second strongest line, at 352 cm⁻¹, is 83% as strong as the strongest, so a small error could make them change places.", "The Born charges, as means over directions and each element's atoms, are 1.49 for V, 1.18 for O and −1.13 for F. A line's dipole needn't follow from the mean Born charges, since their principal values run from −3.46 to 4.03 for V, from −0.86 to 2.57 for O and from −3.50 to −0.10 for F."]}, "run_times": {"this_property": ["PBEsol+U single point, 4 runs (36 atoms, spin-polarised): from 7 s (24 k-points) to 46 s (105 k-points) on 16 vCPUs, summing to 1.9 min.", "PBEsol+U search for the lowest filling of the orbitals (36 atoms, 8 k-points, spin-polarised, light settings): 61 s on 4 vCPUs (Intel Xeon).", "PBEsol+U relaxation (36 atoms, 60 k-points, spin-polarised, 5 steps): 29 s on 16 vCPUs (AMD EPYC).", "PBEsol+U single point with band energies, 2 runs (36 atoms, 105 k-points, spin-polarised): 77 s (bands at 37 k-points) and 4.2 min (bands at 188 k-points) on 16 vCPUs (Intel Xeon).", "PBEsol+U DFPT Γ-point phonons, permittivity and Born charges with their ground state (36 atoms, 105 k-points, further k-points of its own for the field's response, spin-polarised): 28 min on 16 vCPUs (AMD EPYC).", "Together these used 9.5 vCPU-hours."]}}